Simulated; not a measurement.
{"formula": "Ag3SnTe4", "space_group": "I-42m", "property": "plasma frequency and Fermi velocity", "method": {"name": "r²SCAN+rVV10", "program": "The DFT code and BoltzTraP2 26.3.1", "known_error": "In our tests on 28 metals, its plasma frequencies missed the measured ones by 13% in the median and were mostly too high, most of all in the magnets Fe and FeSn, at 1.7 and 2.6 times the measured."}, "notes": ["BoltzTraP2 interpolated the bands from 89 irreducible k-points. The sums over the Fermi surface are at 300 K, without spin–orbit coupling. The plasma frequency is Drude's, unscreened. All electrons are taken to have one mean free path λ, which isn't calculated. Correlations that make electrons heavier are left out."], "values": {"plasma_frequency_eV": 2.76, "rms_fermi_velocity_1e5_m_per_s": 4.15, "resistivity_times_mean_free_path_1e-16_ohm_m2": 29.7, "lowest_plasma_frequency_eV": 2.7, "highest_plasma_frequency_eV": 2.79, "resistivity_times_mean_free_path_along_best_axis_1e-16_ohm_m2": 28.9, "resistivity_times_mean_free_path_along_worst_axis_1e-16_ohm_m2": 31.6}, "structure": {"cell": {"a": 6.314, "c": 12.888}, "sites": [["Ag", "2a", 0, 0, 0], ["Ag", "4d", 0, 0.5, 0.25], ["Sn", "2b", 0, 0, 0.5], ["Te", "8i", 0.2475, 0.2475, 0.1268]], "relaxed_in": "r²SCAN+rVV10", "starting_structure": "a calculated one from the Alexandria database"}, "ground_state": {"method": "r²SCAN+rVV10", "program": "dft", "energy_above_hull_meV_per_atom": 45, "magnetic_order": "none"}, "notes_on_the_results": {"notes": ["The plasma frequency is 2.79 eV in the ab plane and 2.70 along c, with a root mean square of 2.76. On their own k-mesh, these sums have 0.54 states per eV and atom at the Fermi level.", "The resistivity times λ is 28.9 × 10⁻¹⁶ Ω m² in the ab plane and 31.6 along c, with a harmonic mean of 29.7."]}, "run_times": {"this_property": ["r²SCAN+rVV10 single point with band energies (8 atoms, 200 k-points, bands at 38 k-points): 30 s on 4 vCPUs (AMD EPYC).", "r²SCAN+rVV10 single point with band energies, 2 runs (8 atoms, 200 k-points): 14 s (bands at 89 k-points) and 32 s (bands at 320 k-points) on 16 vCPUs (AMD EPYC).", "BoltzTraP2, band interpolation and Boltzmann transport, 2 runs (8 atoms): 3 s (3 bands, 89 irreducible k-points) and 4 s (4 bands, 38 irreducible k-points) on 4 vCPUs (AMD EPYC).", "Together these used 15 vCPU-minutes."]}}